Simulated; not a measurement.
{"series": "Selective deposition: a molecule's loss from a layer of Hacac [acetylacetone (enol)] on amorphous HfO₂ with 6.7 OH per nm², by each co-reactant", "what_changes": "the co-reactant", "about": "These values are gathered from the members' own records, and the series may have further members that aren't given here. A pair of members is compared in the methods that have both. The methods disagree on it if two put it in opposite orders, each by more than any stated margin, and it's otherwise too close to tell if one is within that margin. Signs are counted likewise. A percentage is null where the mean size is within the margin. Agreement between methods doesn't show that they're right.", "quantities": [{"quantity": "the fastest reaction's effective free-energy barrier G at 250 °C and 10 Pa, in eV, such that its rate for a site is (kT/h) exp(−G/kT)", "methods_and_checks": ["Each member is the first loss from one small, full layer, of a molecule from its better-held half (or of the nearest pairs, for a disulfide). A molecule's going back as it came is left out of the losses by heat. Which sorts were searched depends on what lies near those molecules, such as a proton of the face's, so a difference between members may be their packings' doing. A lower path, or another reaction altogether, may exist. Plane-wave PAW DFT on slabs in the DFT code. Learned potentials proposed the structures, r²SCAN+rVV10 converged them, and any other method is a single point on those. Energies have no zero-point terms. The fastest of the searched reactions is taken for each member, by transition-state theory at 250 °C and 10 Pa, so its sort can change along the series. No rate can exceed the gas's collisions with a site. A star marks what is bound to the surface, and an amorphous face is one small patch, whose sites may not be typical. A product can fall back until its by-product leaves, or until a further step uses it up, which is assumed to take a second. An H atom that splits off an arriving molecule on a metal is assumed not to return. This method's transition states missed our check against measurements: r²SCAN+rVV10 put 18 of 19, mostly of small molecules on silicon and metals, lower against the gas than experiments do, and was off by 0.38 eV on average (76% of their mean size, or 3.7 decades in a rate at 250 °C), and rev-vdW-DF2 by 0.30 eV (59%). A second check judged r²SCAN+rVV10's mean errors by pass marks that we fixed beforehand. Its measurements are mostly of small molecules, and its desorptions mostly of weakly bound ones, near 200 K. The 55 free-energy barriers to desorption from metals were 22% off, mostly too high, which passes, but is no better than guessing one value for all (rev-vdW-DF2 was 30% off, mostly too low, and misses). Without Au and Ag r²SCAN+rVV10's error is 32%, which would miss. The 31 on bare oxides and graphite were 18% off, which passes (rev-vdW-DF2 was 29% off, and misses). The 20 prefactors of desorption were 1.5 decades off, mostly too high, which only just passes, but is no better than guessing one value for all. The 16 free-energy barriers to a first reaction on metals were 26% off, mostly too low, which misses (rev-vdW-DF2 was 26% off, mostly too low, and misses). The 14 free-energy barriers to a layer's decomposition on metals were 51% off, mostly too high, which misses, and is no better than guessing one value for all (rev-vdW-DF2 was 50% off, and misses). The worst was four times too high, in a perfect layer that left its fragments no free site, and 3 more layers gave no value. The 10 chances that a precursor reacts at a collision were 4.2 decades off, too high in 8, which misses, and is no better than guessing one value for all (rev-vdW-DF2 was 4.0 decades off, too high in 8, and misses). About half of those references are our estimates from the dose that saturates a face, whereas the calculation is for its best site. The 12 chances that H₂ or CH₄ reacts at a collision with a metal were 1.6 decades off, too high in 12, which passes (rev-vdW-DF2 was 1.0 decades off, too high in 10, and passes). The 43 full layers' densities were 27% off, which misses. On metals the outcome was right for 42 of 43 molecules that react on heating, and 18 of 27 that leave whole, which misses. Another 5 of its slowest cases hadn't ended. No rate was checked for a precursor of Mo, Ru or Hf, on a native oxide, or for any precursor on a layer. These are calculated steps on ideal slabs, and no forecast of whether or where a film grows, even where the methods agree. A rule that we built on such steps called 22 of 50 published cases of selective deposition rightly (44%), where always saying “no selectivity” gets 25."], "members": [{"member": "H₂ [hydrogen]", "note": "C₅H₇O₂* + H₂ → Hacac + H*. The path rises to its products with no saddle. Another proposed path, which might be lower, came to nothing in DFT. In r²SCAN+rVV10 that rate is 10^-15.7 s⁻¹. The layer is crowded, in that its weakest molecule gains 0.4 eV less than a lone one in r²SCAN+rVV10. Any one molecule's loss can relieve that, so a fast loss may only thin the layer.", "r²SCAN+rVV10": 2.99, "rev-vdW-DF2": 2.63, "optB88-vdW": 2.99, "HSE06-D3(BJ)": 2.78, "ωB97M-V": 3.11}, {"member": "H₂O [water]", "note": "C₅H₇O₂* + H₂O → Hacac + OH*. Its top is the highest structure on the lowest way through all that DFT's search calculated, and may be no true saddle. Its top has no imaginary vibration among the atoms that were moved, so it's very flat, or needs more of the face to move. Where a top has no imaginary vibration, its softest one is taken as the reaction's. In r²SCAN+rVV10 its products lie 0.27 eV above that top, which can matter more to its rate. In r²SCAN+rVV10 that rate is 10^-3.8 s⁻¹. The layer is crowded, in that its weakest molecule gains 0.4 eV less than a lone one in r²SCAN+rVV10. Any one molecule's loss can relieve that, so a fast loss may only thin the layer. Some states of C₅H₇O₂* + H₂O → Hacac + OH* were found at another of the layer's molecules than its first path, so the atoms that are listed for those may be a bystander's.", "r²SCAN+rVV10": 1.75, "rev-vdW-DF2": 1.8, "optB88-vdW": 1.73, "HSE06-D3(BJ)": 1.84, "ωB97M-V": 1.78}], "agreement": {"margin": 0.05, "all methods": {"on_each_member's_sign": {"agree": 2, "disagree": 0}, "on_each_pair's_order": {"agree": 1, "disagree": 0}}, "rev-vdW-DF2 against r²SCAN+rVV10": {"on_each_member's_sign": {"agree": 2, "disagree": 0}, "on_each_pair's_order": {"agree": 1, "disagree": 0}, "mean_difference": -0.155, "mean_absolute_difference_as_percent_of_the_mean_size": 8.6, "mean_absolute_difference_in_changes_between_members_as_percent_of_their_mean_size": 33.1}, "optB88-vdW against r²SCAN+rVV10": {"on_each_member's_sign": {"agree": 2, "disagree": 0}, "on_each_pair's_order": {"agree": 1, "disagree": 0}, "mean_difference": -0.01, "mean_absolute_difference_as_percent_of_the_mean_size": 0.4, "mean_absolute_difference_in_changes_between_members_as_percent_of_their_mean_size": 1.6}, "HSE06-D3(BJ) against r²SCAN+rVV10": {"on_each_member's_sign": {"agree": 2, "disagree": 0}, "on_each_pair's_order": {"agree": 1, "disagree": 0}, "mean_difference": -0.06, "mean_absolute_difference_as_percent_of_the_mean_size": 6.3, "mean_absolute_difference_in_changes_between_members_as_percent_of_their_mean_size": 24.2}, "ωB97M-V against r²SCAN+rVV10": {"on_each_member's_sign": {"agree": 2, "disagree": 0}, "on_each_pair's_order": {"agree": 1, "disagree": 0}, "mean_difference": 0.075, "mean_absolute_difference_as_percent_of_the_mean_size": 3.2, "mean_absolute_difference_in_changes_between_members_as_percent_of_their_mean_size": 7.3}}}]}